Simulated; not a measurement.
{"formula": "Rb2Se3", "space_group": "Cmc2_1", "property": "phonon spectrum", "method": {"name": "harmonic phonons by finite displacements in r²SCAN+rVV10", "program": "The DFT code for the forces and phonopy 4.13 for the interpolation, with our own scripts for the force constants and sums", "known_error": "In our tests of r²SCAN on insulators without moments, the highest optical frequency at Γ, without any longitudinal shift, was typically 1.3% from the measured one (91 crystals) and the entropy at 298 K 1.2% (62), with nine in ten within about 6 and 4%, but one soft polar mode was 30% too low."}, "notes": ["The force constants are from frozen waves at 6 distinct wavevectors, on a superlattice that is at least 13 Å across.", "The LO–TO splitting is from Born charges and ε∞ found by perturbation theory with r²SCAN.", "The optical frequencies at Γ are without the shift of the longitudinal modes.", "The sums over the modes are given whether or not the crystal survives to each temperature, and leave out anharmonicity and thermal expansion.", "An instability between the calculated wavevectors could be missed, as could a weak one to a uniform strain.", "The Debye temperature is that of a Debye spectrum with the same mean frequency, and can lie far from the usual one, which rests on the sound waves.", "The dispersion's lines are in the reciprocal axes of the conventional cell, and run from Γ up to the wave that doubles the primitive cell. A point with * is interpolated, which is least sure for the lowest branches, and can make a real mode imaginary. At ζ = 0 the longitudinal modes have their shift for that direction.", "Wavevectors q are in the reciprocal axes of the conventional cell. After ≡ comes the shortest equivalent one."], "caution": "The crystal's structure or ground state is in some doubt; see the notes after the results.", "structure": {"cell": {"a": 7.766, "b": 10.853, "c": 7.838}, "sites": [["Rb", "4a", 0, 0.0802, 0], ["Rb", "4a", 0, 0.402, 0.2209], ["Se", "4a", 0, 0.2893, 0.6699], ["Se", "8b", 0.2411, 0.3377, 0.8473]], "relaxed_in": "r²SCAN+rVV10", "starting_structure": "a measured one from the Crystallography Open Database"}, "values": {"has_imaginary_modes": false, "highest_frequency_cm-1": 252, "optical_frequencies_at_gamma_cm-1": [41, 42, 44, 57, 57, 63, 63, 70, 75, 76, 77, 80, 84, 88, 90, 97, 98, 106, 111, 116, 122, 131, 136, 236, 244, 246, 251], "highest_longitudinal_frequency_at_gamma_cm-1": 252, "frequencies_at_zone_boundary_cm-1": {"q = (1/2, 1/2, 0)": [28, 37, 42, 43, 52, 54, 57, 60, 64, 65, 68, 71, 72, 76, 78, 87, 90, 95, 97, 98, 105, 111, 120, 124, 127, 128, 242, 243, 248, 250], "q = (0, 0, 1/2)": [29, 29, 34, 34, 47, 47, 48, 48, 62, 62, 67, 67, 78, 78, 83, 83, 90, 90, 104, 104, 110, 110, 118, 118, 135, 135, 240, 240, 250, 250], "q = (1, 0, 0) ≡ (0, 1, 0)": [37, 40, 45, 46, 47, 56, 61, 61, 65, 66, 69, 73, 78, 78, 79, 84, 88, 93, 95, 98, 101, 103, 115, 121, 135, 137, 236, 245, 246, 251], "q = (1/2, 1/2, 1/2)": [37, 37, 43, 43, 52, 52, 57, 57, 61, 61, 67, 67, 78, 78, 85, 85, 93, 93, 97, 97, 107, 107, 122, 122, 127, 127, 240, 240, 249, 249], "q = (1, 0, 1/2) ≡ (0, 1, 1/2)": [41, 41, 42, 42, 58, 58, 60, 60, 64, 64, 71, 71, 79, 79, 80, 80, 91, 91, 97, 97, 100, 100, 119, 119, 135, 135, 240, 240, 248, 248]}, "dispersion_cm-1": {"(ζ, 0, 0)": {"ζ = 0": [0, 0, 0, 41, 42, 44, 57, 63, 63, 63, 70, 75, 76, 77, 80, 84, 88, 94, 97, 98, 108, 111, 116, 122, 131, 136, 244, 246, 251, 251], "ζ = 1/2*": [35, 35, 43, 47, 47, 53, 55, 58, 60, 60, 71, 72, 74, 80, 81, 87, 90, 92, 96, 98, 105, 109, 120, 125, 126, 129, 242, 243, 247, 251], "ζ = 1": [37, 40, 45, 46, 47, 56, 61, 61, 65, 66, 69, 73, 78, 78, 79, 84, 88, 93, 95, 98, 101, 103, 115, 121, 135, 137, 236, 245, 246, 251]}, "(0, ζ, 0)": {"ζ = 0": [0, 0, 0, 41, 42, 44, 57, 57, 63, 63, 70, 75, 77, 80, 80, 84, 89, 90, 97, 98, 106, 116, 122, 126, 131, 142, 236, 244, 246, 252], "ζ = 1/2*": [21, 24, 39, 42, 51, 56, 56, 58, 59, 67, 68, 71, 75, 77, 80, 87, 90, 92, 94, 100, 103, 110, 121, 123, 134, 138, 236, 244, 246, 252], "ζ = 1": [37, 40, 45, 46, 47, 56, 61, 61, 65, 66, 69, 73, 78, 78, 79, 84, 88, 93, 95, 98, 101, 103, 115, 121, 135, 137, 236, 245, 246, 251]}, "(0, 0, ζ)": {"ζ = 0": [0, 0, 0, 41, 42, 44, 57, 57, 63, 63, 72, 75, 76, 77, 80, 88, 90, 90, 98, 99, 106, 111, 119, 122, 133, 136, 236, 244, 250, 251], "ζ = 1/4*": [16, 18, 27, 38, 42, 45, 52, 59, 60, 64, 68, 73, 77, 79, 80, 88, 88, 91, 100, 102, 106, 112, 119, 120, 133, 136, 237, 242, 250, 250], "ζ = 1/2": [29, 29, 34, 34, 47, 47, 48, 48, 62, 62, 67, 67, 78, 78, 83, 83, 90, 90, 104, 104, 110, 110, 118, 118, 135, 135, 240, 240, 250, 250]}}, "density_of_states": {"bin_width_cm-1": 20, "percent_of_modes": [1, 6, 20, 20, 19, 11, 10, 0, 0, 0, 0, 1, 12]}, "mean_frequency_cm-1": 101, "mean_frequency_by_element_cm-1": {"Rb": 75, "Se": 118}, "debye_temperature_of_the_mean_frequency_K": 193, "widest_gap_cm-1": 94, "branch_groups": [{"branches": 26, "range_cm-1": [0, 142], "kinetic_energy_percent": {"Se": 54, "Rb": 46}}, {"branches": 4, "range_cm-1": [236, 252], "kinetic_energy_percent": {"Se": 100}}], "zero_point_energy_meV_per_atom": 18.7, "vibrational_free_energy_meV_per_atom": {"50 K": 17, "100 K": 8, "200 K": -24, "298 K": -67, "600 K": -246, "1000 K": -542}, "vibrational_entropy_J_per_K_mol_atoms": {"50 K": 10.1, "100 K": 22.4, "200 K": 37.8, "298 K": 47.4, "600 K": 64.6, "1000 K": 77.3}, "isochoric_heat_capacity_J_per_K_mol_atoms": {"50 K": 14.4, "100 K": 20.5, "200 K": 23.6, "298 K": 24.3, "600 K": 24.8, "1000 K": 24.9}, "isochoric_specific_heat_at_298_K_J_per_g_K": 0.298, "mean_on_site_force_constant_N_per_m": {"Rb": 32, "Se": 90}, "rms_displacement_along_one_axis_at_298_K_Å": {"Rb": 0.16, "Se": 0.15}, "rms_displacement_along_one_axis_at_0_K_Å": {"Rb": 0.055, "Se": 0.052}, "rms_displacement_by_axis_at_298_K_Å": {"Rb": {"a": 0.168, "b": 0.149, "c": 0.162}, "Se": {"a": 0.142, "b": 0.152, "c": 0.154}}}, "ground_state": {"method": "r²SCAN+rVV10", "program": "dft", "energy_above_hull_meV_per_atom": 0, "magnetic_order": "none"}, "notes_on_the_results": {"notes": ["The zone's boundary is listed only where a wave doubles the cell. The softest mode there has 56% of its kinetic energy on Se and 44% on Rb.", "The remaining notes are on the crystal's structure and ground state.", "At its size, the gap in r²SCAN+rVV10 is typically 20 to 40% too narrow, by our tests, and can be under half the real one."]}, "run_times": {"this_property": ["r²SCAN+rVV10 single point, 76 runs: from 12 s (10 atoms, 6×6×6 k-mesh) to 61 s (20 atoms, 108 k-points) on 16 vCPUs (AMD EPYC), summing to 50 min.", "r²SCAN DFPT permittivity and Born charges with their ground state (10 atoms, 72 k-points, further k-points of its own for the field's response): 48 s on 16 vCPUs (AMD EPYC).", "phonopy, phonon spectrum and thermal properties from given force constants (10 atoms): 3 s on 4 vCPUs (AMD EPYC).", "phonopy, phonon density of states from given force constants (10 atoms): 2 s on 4 vCPUs (AMD EPYC).", "phonopy, phonon dispersion from given force constants (10 atoms): 2 s on 4 vCPUs (AMD EPYC).", "Together these used 13 vCPU-hours."]}}